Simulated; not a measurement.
{"series": "The ions of B(NMe2)2X, in the gas", "what_changes": "the ligand X", "about": "These values are gathered from the members' own records, and the series may have further members that aren't given here. A pair of members is compared in the methods that have both. The methods disagree on it if two put it in opposite orders, each by more than any stated margin, and it's otherwise too close to tell if one is within that margin. Signs are counted likewise. A percentage is null where the mean size is within the margin. Agreement between methods doesn't show that they're right.", "quantities": [{"quantity": "the vertical ionisation energy, in eV", "methods_and_checks": ["Single points in PySCF, in a triple-zeta basis with diffuse functions (quadruple zeta for CCSD(T)), on ωB97X-D3(BJ) structures, with a shared spin–orbit shift and, unless the value is vertical, zero-point energy. A member may never have been made. The check that follows covers only the members that are marked as within it. On 58 measured vertical ionisation energies of main-group molecules (all closed-shell, and mostly halides, hydrides and organics), ωB97M-V is off by a mean of 0.14 eV (1.3%), which passes the limit of 3% that was set beforehand, as do its trends."], "members": [{"member": "BH(NMe2)2 (X = H)", "note": "It's within the check.", "ωB97M-V": 7.85, "PBE0-D3(BJ)": 7.57, "r²SCAN-D4": 7.38, "B2GP-PLYP-D3(BJ)": 7.78, "CCSD(T)": 7.87}, {"member": "BMe(NMe2)2 (X = Me)", "note": "It's within the check.", "ωB97M-V": 7.72, "PBE0-D3(BJ)": 7.43, "r²SCAN-D4": 7.24, "B2GP-PLYP-D3(BJ)": 7.64, "CCSD(T)": 7.75}, {"member": "BCl(NMe2)2 (X = Cl)", "note": "It's within the check.", "ωB97M-V": 8.2, "PBE0-D3(BJ)": 7.91, "r²SCAN-D4": 7.72, "B2GP-PLYP-D3(BJ)": 8.13, "CCSD(T)": 8.23}], "agreement": {"margin": 0.05, "all methods": {"on_each_member's_sign": {"agree": 3, "disagree": 0}, "on_each_pair's_order": {"agree": 3, "disagree": 0}}, "PBE0-D3(BJ) against ωB97M-V": {"on_each_member's_sign": {"agree": 3, "disagree": 0}, "on_each_pair's_order": {"agree": 3, "disagree": 0}, "mean_difference": -0.287, "mean_absolute_difference_as_percent_of_the_mean_size": 3.6, "mean_absolute_difference_in_changes_between_members_as_percent_of_their_mean_size": 2.1}, "r²SCAN-D4 against ωB97M-V": {"on_each_member's_sign": {"agree": 3, "disagree": 0}, "on_each_pair's_order": {"agree": 3, "disagree": 0}, "mean_difference": -0.477, "mean_absolute_difference_as_percent_of_the_mean_size": 6.0, "mean_absolute_difference_in_changes_between_members_as_percent_of_their_mean_size": 2.1}, "B2GP-PLYP-D3(BJ) against ωB97M-V": {"on_each_member's_sign": {"agree": 3, "disagree": 0}, "on_each_pair's_order": {"agree": 3, "disagree": 0}, "mean_difference": -0.0733, "mean_absolute_difference_as_percent_of_the_mean_size": 0.9, "mean_absolute_difference_in_changes_between_members_as_percent_of_their_mean_size": 2.1}, "CCSD(T) against ωB97M-V": {"on_each_member's_sign": {"agree": 3, "disagree": 0}, "on_each_pair's_order": {"agree": 3, "disagree": 0}, "mean_difference": 0.0267, "mean_absolute_difference_as_percent_of_the_mean_size": 0.3, "mean_absolute_difference_in_changes_between_members_as_percent_of_their_mean_size": 2.1}}}, {"quantity": "the adiabatic ionisation energy, in eV", "methods_and_checks": ["Single points in PySCF, in a triple-zeta basis with diffuse functions (quadruple zeta for CCSD(T)), on ωB97X-D3(BJ) structures, with a shared spin–orbit shift and, unless the value is vertical, zero-point energy. A member may never have been made. Each ion has the lowest form that any start reached. Other isomers weren't searched for, and may lie lower. The check that follows covers only the members that are marked as within it. On 34 measured adiabatic ionisation energies of main-group molecules (mostly small hydrides, halides and alkyls, and none of Ga, In, Sn or Zn), ωB97M-V is off by a mean of 0.16 eV (1.6%), which passes the limit of 3% that was set beforehand, as do its trends."], "members": [{"member": "BH(NMe2)2 (X = H)", "ωB97M-V": 7.71, "PBE0-D3(BJ)": 7.45, "r²SCAN-D4": 7.26, "B2GP-PLYP-D3(BJ)": 7.64, "CCSD(T)": 7.73}, {"member": "BMe(NMe2)2 (X = Me)", "ωB97M-V": 7.53, "PBE0-D3(BJ)": 7.36, "r²SCAN-D4": 7.23, "B2GP-PLYP-D3(BJ)": 7.48, "CCSD(T)": 7.59}, {"member": "BCl(NMe2)2 (X = Cl)", "ωB97M-V": 7.97, "PBE0-D3(BJ)": 7.8, "r²SCAN-D4": 7.67, "B2GP-PLYP-D3(BJ)": 7.92, "CCSD(T)": 8.02}], "agreement": {"margin": 0.05, "all methods": {"on_each_member's_sign": {"agree": 3, "disagree": 0}, "on_each_pair's_order": {"agree": 2, "disagree": 0, "too_close_to_tell": 1}}, "PBE0-D3(BJ) against ωB97M-V": {"on_each_member's_sign": {"agree": 3, "disagree": 0}, "on_each_pair's_order": {"agree": 3, "disagree": 0}, "mean_difference": -0.2, "mean_absolute_difference_as_percent_of_the_mean_size": 2.6, "mean_absolute_difference_in_changes_between_members_as_percent_of_their_mean_size": 20.5}, "r²SCAN-D4 against ωB97M-V": {"on_each_member's_sign": {"agree": 3, "disagree": 0}, "on_each_pair's_order": {"agree": 2, "disagree": 0, "too_close_to_tell": 1}, "mean_difference": -0.35, "mean_absolute_difference_as_percent_of_the_mean_size": 4.5, "mean_absolute_difference_in_changes_between_members_as_percent_of_their_mean_size": 34.1}, "B2GP-PLYP-D3(BJ) against ωB97M-V": {"on_each_member's_sign": {"agree": 3, "disagree": 0}, "on_each_pair's_order": {"agree": 3, "disagree": 0}, "mean_difference": -0.0567, "mean_absolute_difference_as_percent_of_the_mean_size": 0.7, "mean_absolute_difference_in_changes_between_members_as_percent_of_their_mean_size": 4.5}, "CCSD(T) against ωB97M-V": {"on_each_member's_sign": {"agree": 3, "disagree": 0}, "on_each_pair's_order": {"agree": 3, "disagree": 0}, "mean_difference": 0.0433, "mean_absolute_difference_as_percent_of_the_mean_size": 0.6, "mean_absolute_difference_in_changes_between_members_as_percent_of_their_mean_size": 9.1}}}, {"quantity": "the peak of the total cross section for ionisation by electrons, in Å²", "methods_and_checks": ["The binary-encounter-Bethe (BEB) model, on PySCF's Hartree–Fock orbitals with its threshold moved to DFT's ionisation energy, or on G₀W₀'s levels from ωB97X-D3(BJ). Both have core potentials beyond Ne. On 13 measured peak cross sections of main-group molecules (etchants, CO2 and halides of Si, Ga, Ge and Sn), BEB on Hartree–Fock's levels is off by a mean of 1.54 Å² (20.6%), and it misses the limits that were set beforehand (20% in values, 50% in their differences, and 85% of those with the right sign). On those 13, BEB on G₀W₀'s levels is off by 22.7%, and misses the limits too. On 7 more (alcohols, oxides of nitrogen and C2H2), which are too few to judge, the two are off by 12.5% and 20.6%, or 16.1% and 19.5% with a rough value for SiMe4."], "members": [{"member": "BH(NMe2)2 (X = H)", "BEB on Hartree–Fock's levels": 17.5, "BEB on G₀W₀'s levels": 19.4}, {"member": "BMe(NMe2)2 (X = Me)", "BEB on Hartree–Fock's levels": 20.2, "BEB on G₀W₀'s levels": 22.5}, {"member": "BCl(NMe2)2 (X = Cl)", "BEB on Hartree–Fock's levels": 19.9, "BEB on G₀W₀'s levels": 22.3}], "agreement": {"BEB on G₀W₀'s levels against BEB on Hartree–Fock's levels": {"on_each_member's_sign": {"agree": 3, "disagree": 0}, "on_each_pair's_order": {"agree": 3, "disagree": 0}, "mean_difference": 2.2, "mean_absolute_difference_as_percent_of_the_mean_size": 11.5, "mean_absolute_difference_in_changes_between_members_as_percent_of_their_mean_size": 18.5}}}, {"quantity": "the mean static electronic polarisability, in Å³", "methods_and_checks": ["ωB97M-V without its VV10 term, in PySCF, with all electrons in x2c-TZVPPall and diffuse functions. The polarisability is the electronic part alone, from the dipole in small static fields. The check that follows covers only the members that are marked as within it. On 16 measured polarisabilities (of hydrides, halides, three metallocenes and OsO4), ωB97M-V is off by a mean of 0.31 Å³ (3.6%), which passes the limit of 6% that was set beforehand, as do its trends."], "members": [{"member": "BH(NMe2)2 (X = H)", "ωB97M-V": 12.9}, {"member": "BMe(NMe2)2 (X = Me)", "ωB97M-V": 14.5}, {"member": "BCl(NMe2)2 (X = Cl)", "ωB97M-V": 14.6}]}]}